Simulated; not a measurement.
{"material": "amorphous SiO₂/largely crystalline HfO₂ with an oxide layer of 50% Pm and 50% Zr, at 3.6×10¹⁴ cations/cm²", "family": "thinner and thicker dipole layers between amorphous silica and largely crystalline hafnia", "design": {"dopant": "Pm", "codopant": "Zr", "share": 50, "cations": 4}, "added_cations_1e14_per_cm2": {"Pm": 1.81, "Zr": 1.81}, "method": "Learned potentials made this structure. NEP89 quenched the two films, and PET-MAD relaxed them, and then, with every mass set to 25 u, melted the middle of the stack at 5000 K, held it at 3200 K for 4.5 ps, cooled it to 1400 K in 9 ps and then to 100 K, and relaxed it. r²SCAN in our DFT code at 500 eV (PAW, Γ point, dipole correction) then relaxed it for up to 12 steps, towards 0.12 eV/Å. Atoms tagged 0 stayed where the potentials put them, and those tagged 2 moved as one body. The undoped stacks' and crystalline oxides' values were calculated beforehand in our DFT code, with the same PAW files. A threshold shift is the vacuum step of a blank, which is the same stack with a layer of HfO₂, less this stack's. The learned potential is poor for open 4f shells, so it melted La in place of Pm, and only the DFT relaxation tells the two apart. There Pm is trivalent, with its 4f electrons held in the core, so their levels are left out of the gap. The blank's layer has as many cations as this one. What HSE06 adds to the blank is taken from a blank with eight. No cell was tested for whether bonds still join the silica to the hafnia.", "check_against_measurements": "At this dose the method failed its check. With La, Al and Y, mean shifts from the blank were 0.165 V off, where predicting no shift gives 0.166, though the three came out in the measured order. From the stack with no layer, which wasn't the check's zero, they were 0.05 V off. The measured values were interpolated or scaled from other doses, and the other elements and quantities are unchecked at this one. No measured shift was compared for Pm. No measured shift was compared for Zr.", "limits": "There is no silicon channel, gate metal or fixed charge, and the layer was put at the interface by hand. The potentials have no explicit long-range electrostatics. PET-MAD's energies favour large dipoles more than r²SCAN's do, so it probably exaggerates differences between layers. The slab's free faces can set its gap. The melt's height is fixed by an assumed volume for each oxide, which the added thickness mostly repeats.", "note": "This is one small glass. Its step scatters from glass to glass by 0.6 to 1.2 V, depending on the layer, so only the mean of many is a prediction. A state's shares are as our DFT code divides it among the atoms, and another division would give other shares.", "caution": "Some of these results are doubtful; see the notes after them.", "zero_of_the_shifts": "The blank only adds HfO₂ to HfO₂, which should shift nothing, yet its vacuum step lies 0.21 ± 0.05 V from that of the stack with no layer, for an unknown cause. So the zero of these shifts is unsure by about that much, and those from the blank were mostly more negative than the measured ones.", "threshold_shift_of_all_cells_V": {"mean": -0.258, "standard_error": 0.069, "cells": 127, "mean_from_the_stack_with_no_layer": -0.045}, "r2SCAN": {"vacuum_step_hafnia_less_silica_eV": -3.244, "slab_gap_eV": 1.091, "highest_filled_state_shares": {"Si": 0.06, "O": 0.94, "Hf": 0.0, "Zr": 0.0, "Pm": 0.0}, "lowest_empty_state_shares": {"Si": 0.0, "O": 0.39, "Hf": 0.6, "Zr": 0.0, "Pm": 0.0}, "threshold_shift_V": 2.578, "largest_force_left_eV_per_angstrom": 0.385, "dopants": {"Pm": {"effective_coordination_number": 5.67, "oxygen_bond_angstrom": 2.372, "share_of_its_oxygens_on_Si": 0.31, "share_of_its_oxygens_on_Hf": 0.77}, "Zr": {"effective_coordination_number": 4.19, "oxygen_bond_angstrom": 1.998, "share_of_its_oxygens_on_Si": 0.5, "share_of_its_oxygens_on_Hf": 0.38}}, "Si_O_Si_bridges": 42, "oxygens_on_one_Si": 12, "O_O_bonds": 0}, "structure_from_the_learned_potentials": {"cell_angstrom": [10.5, 10.5, 28.0], "elements": "Si O Si O O O O O O Si O O Si O O O Si O O O Si O O O Si O O O O O Si O Si Si Si Si Si Si O O O O O Si Si O O O Si O O Si O Si Si O O Si O Si O O O O Si O O O O O Si O O O O Hf O O O O Hf O O Hf O Hf Hf O O O O O Hf O Hf O Hf O Hf Hf Hf O Hf O Hf O Hf O Hf O O Hf O O Hf O Hf O O O O O O Hf Hf Hf Hf O O O O Hf O O O O O O O O O Hf O O O O Zr O O O Pm O O Zr Pm", "tags": "11010110011110111000000011111010111100011100100100101001100110111001000112222112122212121111211211121212221122211211221112111221122222221111221211111111111", "positions_angstrom": [[0.338, 7.448, 10.482], [6.172, 0.715, 14.526], [9.562, 9.841, 6.524], [10.403, 8.648, 11.5], [8.583, 8.67, 5.916], [0.564, 6.143, 11.404], [3.724, 7.154, 12.24], [3.155, 3.699, 8.079], [9.185, 4.072, 5.819], [7.4, 1.792, 14.368], [0.497, 9.484, 18.663], [10.336, 0.69, 10.715], [8.269, 7.998, 9.491], [2.905, 9.26, 7.812], [4.08, 8.417, 9.996], [5.46, 3.464, 9.702], [2.733, 9.138, 9.404], [1.441, 1.63, 7.515], [7.373, 2.01, 5.998], [2.531, 6.176, 7.529], [7.741, 3.559, 6.45], [5.068, 5.57, 7.809], [2.299, 7.861, 5.588], [6.284, 1.317, 8.27], [1.378, 1.217, 10.714], [1.463, 2.606, 9.841], [8.461, 9.534, 9.944], [1.643, 8.0, 9.746], [8.581, 10.052, 12.511], [8.574, 0.166, 7.541], [4.745, 7.366, 13.474], [7.752, 3.458, 8.106], [3.104, 5.453, 15.324], [6.713, 2.704, 9.146], [8.092, 3.291, 11.793], [4.978, 10.236, 14.964], [7.122, 0.737, 7.014], [2.515, 6.272, 5.911], [0.587, 4.054, 7.534], [1.832, 5.36, 14.349], [7.31, 2.394, 12.894], [3.244, 5.766, 9.881], [2.121, 0.061, 5.61], [1.067, 1.28, 5.946], [6.775, 6.224, 11.544], [4.037, 5.784, 5.434], [10.129, 0.573, 5.611], [9.484, 5.958, 14.047], [3.575, 5.255, 8.363], [0.416, 9.106, 7.036], [9.72, 7.281, 9.299], [7.108, 8.424, 6.615], [7.792, 7.232, 10.856], [5.492, 5.781, 6.248], [1.964, 9.177, 6.486], [2.364, 0.054, 10.1], [1.851, 3.856, 17.831], [1.657, 3.068, 8.251], [7.347, 8.009, 8.174], [4.069, 6.922, 10.641], [6.237, 6.82, 13.015], [6.373, 9.893, 6.455], [2.761, 6.396, 16.732], [8.704, 0.927, 14.723], [9.436, 9.93, 11.161], [0.985, 2.749, 5.237], [1.237, 5.369, 5.363], [7.836, 2.554, 10.4], [6.233, 7.219, 5.982], [6.572, 4.59, 5.922], [0.334, 4.105, 5.934], [7.368, 9.633, 18.544], [5.526, 6.257, 10.585], [2.308, 8.206, 20.943], [0.545, 3.272, 22.758], [4.057, 7.092, 21.23], [5.802, 5.686, 20.744], [9.174, 1.559, 17.199], [3.568, 0.494, 14.78], [7.561, 0.465, 22.695], [5.745, 0.426, 18.622], [4.053, 3.276, 22.756], [0.551, 0.463, 22.701], [4.051, 1.841, 21.231], [7.559, 4.315, 19.075], [0.557, 7.089, 21.236], [9.16, 5.567, 18.645], [7.549, 3.275, 22.754], [7.633, 8.19, 15.096], [2.465, 9.177, 16.995], [0.542, 1.528, 19.018], [2.324, 1.407, 17.1], [9.299, 4.425, 22.331], [9.215, 9.42, 16.774], [5.931, 5.576, 18.582], [2.295, 0.429, 20.746], [9.278, 0.134, 18.579], [3.707, 4.032, 15.764], [7.6, 2.973, 17.476], [2.299, 4.424, 22.331], [2.236, 0.086, 18.632], [5.801, 2.957, 20.936], [0.273, 5.054, 12.994], [4.049, 5.716, 22.697], [0.547, 1.839, 21.229], [4.063, 8.524, 22.758], [7.586, 8.181, 17.128], [0.602, 6.435, 18.875], [5.802, 4.426, 22.325], [7.556, 8.525, 22.756], [5.807, 8.209, 20.934], [4.122, 8.204, 17.443], [6.525, 4.682, 16.903], [9.3, 5.685, 20.75], [2.46, 5.502, 18.675], [4.848, 8.859, 14.068], [9.31, 9.677, 22.327], [9.31, 8.207, 20.943], [4.243, 4.36, 18.631], [9.625, 3.579, 12.274], [5.702, 1.97, 17.259], [0.562, 8.522, 22.763], [4.327, 6.357, 14.681], [3.82, 2.822, 17.368], [0.462, 2.546, 17.1], [7.552, 1.841, 21.225], [5.81, 9.674, 22.326], [7.571, 6.917, 19.065], [3.962, 1.582, 19.117], [5.804, 0.432, 20.744], [7.548, 5.717, 22.703], [7.557, 7.092, 21.23], [4.053, 0.465, 22.7], [2.298, 2.953, 20.946], [9.305, 0.432, 20.74], [2.293, 5.681, 20.748], [4.15, 9.563, 18.889], [5.816, 7.114, 17.115], [4.027, 6.878, 19.056], [8.962, 6.692, 16.961], [0.551, 5.714, 22.708], [2.308, 9.674, 22.332], [7.498, 1.585, 19.107], [9.299, 2.959, 20.938], [0.528, 9.655, 14.583], [7.39, 4.805, 11.974], [8.978, 9.57, 14.375], [9.552, 4.046, 17.389], [7.488, 3.06, 15.363], [0.811, 2.323, 15.141], [0.558, 8.015, 16.689], [1.744, 1.369, 12.316], [5.311, 9.732, 16.532], [1.671, 0.828, 14.226], [7.453, 5.561, 14.915]]}, "structure_after_r2SCAN": {"cell_angstrom": [10.5, 10.5, 28.0], "elements": "Si O Si O O O O O O Si O O Si O O O Si O O O Si O O O Si O O O O O Si O Si Si Si Si Si Si O O O O O Si Si O O O Si O O Si O Si Si O O Si O Si O O O O Si O O O O O Si O O O O Hf O O O O Hf O O Hf O Hf Hf O O O O O Hf O Hf O Hf O Hf Hf Hf O Hf O Hf O Hf O Hf O O Hf O O Hf O Hf O O O O O O Hf Hf Hf Hf O O O O Hf O O O O O O O O O Hf O O O O Zr O O O Pm O O Zr Pm", "tags": "11010110011110111000000011111010111100011100100100101001100110111001000112222112122212121111211211121212221122211211221112111221122222221111221211111111111", "positions_angstrom": [[0.337, 7.532, 10.464], [5.338, 1.257, 14.283], [9.562, 9.841, 6.524], [10.306, 8.644, 11.541], [8.583, 8.67, 5.916], [0.489, 6.143, 11.276], [3.717, 7.257, 12.132], [3.155, 3.699, 8.079], [9.185, 4.072, 5.819], [6.866, 1.842, 14.259], [0.306, 9.612, 18.471], [10.386, 0.486, 10.263], [8.235, 7.977, 9.508], [2.905, 9.26, 7.812], [4.177, 8.45, 9.888], [5.555, 3.494, 9.807], [2.807, 9.192, 9.399], [1.441, 1.63, 7.515], [7.373, 2.01, 5.998], [2.531, 6.176, 7.529], [7.741, 3.559, 6.45], [5.068, 5.57, 7.809], [2.299, 7.861, 5.588], [6.284, 1.317, 8.27], [1.34, 1.174, 10.533], [1.425, 2.637, 9.823], [8.191, 9.456, 10.2], [1.719, 8.103, 9.899], [8.943, 10.506, 12.559], [8.574, 0.166, 7.541], [4.756, 7.517, 13.328], [7.752, 3.458, 8.106], [3.025, 5.642, 15.147], [6.715, 2.703, 9.155], [8.038, 3.196, 11.755], [4.644, 10.349, 14.68], [7.122, 0.737, 7.014], [2.515, 6.272, 5.911], [0.587, 4.054, 7.534], [1.834, 5.38, 14.118], [7.209, 2.251, 12.775], [3.224, 5.788, 9.869], [2.121, 0.061, 5.61], [1.067, 1.28, 5.946], [6.737, 6.102, 11.452], [4.037, 5.784, 5.434], [10.129, 0.573, 5.611], [9.538, 5.976, 13.945], [3.575, 5.255, 8.363], [0.416, 9.106, 7.036], [9.777, 7.524, 9.223], [7.108, 8.424, 6.615], [7.895, 6.941, 10.75], [5.492, 5.781, 6.248], [1.964, 9.177, 6.486], [2.515, 0.139, 10.059], [1.732, 3.966, 17.585], [1.657, 3.068, 8.251], [7.347, 8.009, 8.174], [4.072, 6.971, 10.55], [6.188, 6.765, 12.927], [6.373, 9.893, 6.455], [2.525, 6.531, 16.534], [7.681, 0.607, 14.911], [9.438, 9.974, 11.105], [0.985, 2.749, 5.237], [1.237, 5.369, 5.363], [7.923, 2.476, 10.347], [6.233, 7.219, 5.982], [6.572, 4.59, 5.922], [0.334, 4.105, 5.934], [7.153, 9.708, 18.302], [5.519, 6.295, 10.499], [2.159, 8.29, 20.725], [0.396, 3.356, 22.54], [3.908, 7.176, 21.011], [5.653, 5.769, 20.526], [9.056, 1.627, 16.954], [3.081, 0.138, 14.499], [7.412, 0.549, 22.477], [5.593, 0.537, 18.389], [3.904, 3.36, 22.538], [0.402, 0.547, 22.482], [3.901, 1.925, 21.013], [7.394, 4.356, 18.902], [0.408, 7.173, 21.018], [9.019, 5.613, 18.434], [7.399, 3.359, 22.536], [7.53, 8.015, 14.944], [2.268, 9.29, 16.886], [0.411, 1.64, 18.805], [2.217, 1.52, 16.868], [9.15, 4.509, 22.113], [9.002, 9.461, 16.621], [5.794, 5.654, 18.366], [2.146, 0.512, 20.528], [9.072, 0.22, 18.348], [3.725, 4.27, 15.62], [7.499, 3.067, 17.243], [2.15, 4.508, 22.113], [2.086, 0.206, 18.414], [5.651, 3.04, 20.718], [0.25, 5.033, 12.847], [3.9, 5.8, 22.479], [0.398, 1.922, 21.011], [3.914, 8.608, 22.54], [7.466, 8.148, 16.984], [0.453, 6.536, 18.714], [5.653, 4.51, 22.107], [7.407, 8.609, 22.538], [5.658, 8.292, 20.716], [3.948, 8.335, 17.226], [6.668, 4.954, 16.706], [9.151, 5.769, 20.532], [2.302, 5.623, 18.45], [5.015, 9.061, 13.728], [9.161, 9.761, 22.109], [9.161, 8.29, 20.724], [4.11, 4.484, 18.413], [9.548, 3.531, 12.289], [5.578, 2.144, 17.094], [0.412, 8.605, 22.545], [4.158, 6.737, 14.631], [3.677, 2.957, 17.146], [0.344, 2.627, 16.887], [7.403, 1.925, 21.007], [5.66, 9.758, 22.108], [7.45, 6.984, 18.865], [3.805, 1.702, 18.901], [5.655, 0.516, 20.526], [7.399, 5.801, 22.485], [7.407, 7.176, 21.012], [3.904, 0.549, 22.481], [2.149, 3.037, 20.728], [9.156, 0.515, 20.521], [2.144, 5.764, 20.53], [4.028, 9.681, 18.681], [5.64, 7.252, 17.009], [3.834, 6.999, 18.858], [8.959, 6.781, 16.818], [0.402, 5.798, 22.49], [2.159, 9.758, 22.113], [7.382, 1.654, 18.885], [9.15, 3.043, 20.72], [0.22, 9.61, 14.644], [7.304, 4.711, 12.04], [8.698, 9.58, 14.33], [9.438, 4.104, 17.197], [7.255, 3.148, 15.151], [0.563, 2.32, 14.937], [0.384, 8.161, 16.591], [1.464, 1.329, 12.159], [5.037, 9.889, 16.236], [1.294, 0.737, 14.002], [7.503, 5.57, 14.614]]}, "notes_on_the_results": {"known_limit": "Where our DFT code holds a lanthanide's 4f shell in the core, it uses pslibrary's PAW files with an added f projector. That projector was set by agreement with VASP, so a repeat in VASP isn't wholly independent. "}, "run_times": ["melt and quench of 2 cells with the learned potential PET-MAD, 64 runs (155 atoms): 2,363 to 4,359 s each on 4 vCPUs (AMD EPYC, Intel Xeon).", "r²SCAN relaxation in our DFT code, 127 runs (155 atoms): 109 to 729 s each on 16 vCPUs (AMD EPYC, Intel Xeon).", "HSE06 single point in our DFT code, 4 runs (155 atoms): 402 to 594 s each on 16 vCPUs (AMD EPYC)."]}